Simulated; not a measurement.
{"formula": "C8H14N2O9Sr", "space_group": "C2/c", "property": "surface energy and band edges", "of": {"face": "(2 0 -1)", "terminations": ["2 H (out of H2O), with HO2 at 0.16 Å beneath it as cut", "O (out of H2O), with C at 0.20 Å, C at 0.85 Å, H2O at 1.07 Å, HO2 at 1.24 Å, C at 1.37 Å, H at 1.47 Å, N at 1.62 Å, HO at 1.79 Å, C at 1.89 Å, SrC2H4O at 2.31 Å, C at 2.73 Å, HO at 2.83 Å, N at 2.99 Å, H at 3.14 Å, C at 3.25 Å, HO2 at 3.38 Å, H2O at 3.54 Å, C at 3.77 Å, C at 4.41 Å, H2O at 4.64 Å and HO2 at 4.80 Å beneath it as cut"]}, "method": {"name": "r²SCAN+rVV10 on a slab, with HSE06 for the band edges that are marked so", "program": "dft", "known_error": "In our tests on ten faces, ionisation energies were on average 0.4 eV off in HSE06 and 0.8 in r²SCAN, and up to 1.1 and 1.7 too low (MgO), and seven faces' affinities 0.3 and 0.4 eV off on average, and up to 0.9 and 1.2; the surface energy is untested."}, "notes": ["The band edges are the crystal's own, and leave out the face's states in the gap, which either side may hold.", "The cut shares one plane's atoms unevenly between the two sides, and a face that ends in a whole plane can have very different values.", "The slab's two sides differ, so its energy and stress are their means, and any pair of numbers is in the order of the terminations.", "The slab is bare and stoichiometric. A learned potential (PET-OMat) chose its cut and starting positions, from which r²SCAN+rVV10 relaxed it, with its middle held. A reconstruction may have been missed.", "The remaining notes are on the crystal's structure and ground state.", "The gap in r²SCAN+rVV10 is typically 20 to 30% too narrow, by our tests."], "caution": "Some of these results are doubtful; see the notes after them.", "values": {"mean_surface_energy_J_per_m2": 0.55, "ionisation_energy_eV": [6.54, 6.74], "electron_affinity_eV": [1.63, 1.83], "ionisation_energy_hse06_eV": [7.23, 7.41], "electron_affinity_hse06_eV": [1.19, 1.37], "filled_surface_states_above_valence_top_eV": 0.24, "empty_surface_states_below_conduction_bottom_eV": 1.71, "mean_tensile_surface_stress_averaged_over_directions_N_per_m": 0.3, "outer_atoms_move_out_from_slab_middle_A": [{"H": 0.1}, {"O": -0.2}]}, "structure": {"cell": {"a": 23.526, "b": 6.633, "c": 7.964, "beta": 100.95}, "sites": [["Sr", "4e", 0, 0.125, 0.25], ["C", "8f", 0.0912, 0.1765, 0.9411], ["C", "8f", 0.1375, 0.2603, 0.0839], ["C", "8f", 0.2142, 0.4284, 0.9738], ["C", "8f", 0.2267, 0.0767, 0.0717], ["O", "4e", 0, 0.5046, 0.25], ["O", "8f", 0.0406, 0.1687, 0.975], ["O", "8f", 0.0804, 0.2732, 0.4815], ["O", "8f", 0.1037, 0.1191, 0.8033], ["O", "8f", 0.1864, 0.4127, 0.446], ["N", "8f", 0.195, 0.2649, 0.0438], ["H", "8f", 0.011, 0.4066, 0.8474], ["H", "8f", 0.0873, 0.2227, 0.5986], ["H", "8f", 0.1175, 0.329, 0.4655], ["H", "8f", 0.1244, 0.4109, 0.1158], ["H", "8f", 0.1385, 0.1655, 0.1966], ["H", "8f", 0.2014, 0.0453, 0.5005], ["H", "8f", 0.2323, 0.0363, 0.2073]], "relaxed_in": "r²SCAN+rVV10", "starting_structure": "a measured one from the Crystallography Open Database", "slab": {"atoms": 204, "thickness_A": 21.4, "surface_cell": {"a": 6.63, "b": 13.31, "gamma": 75.6}}}, "ground_state": {"method": "r²SCAN+rVV10", "program": "dft", "energy_above_hull_meV_per_atom": 127, "magnetic_order": "none"}, "notes_on_the_results": {"notes": ["Relaxing moves O atoms by up to 2.7 Å, so the values are of a face that has rearranged, and may no longer end as it was cut.", "The cut breaks 2.3 Sr–O (2.57 Å), 1.2 C–C (1.50 Å) and 1.2 C–N (1.34 Å) bonds per nm², besides 3.5 H···O (1.74 to 1.75 Å) hydrogen bonds, for the two new faces together.", "Another cut of this face, which the learned potential puts about as low or lower, wasn't calculated to the end or failed a check.", "The remaining notes are on the crystal's structure and ground state.", "Its volume ends 5% smaller than in the measured structure from which it began."]}, "run_times": {"this_property": ["The learned potential PET-OMat, first guess at the structure, which DFT may not use (68 atoms): 21 s on 4 vCPUs (AMD EPYC).", "The learned potential PET-OMat, screening and relaxations of candidate slabs, 7 runs: from 9 s (at most 128 atoms) to 21 min (at most 200 atoms, 4 faces) on 16 vCPUs, summing to 52 min.", "r²SCAN+rVV10 single point, 25 runs: from 7 s (68 atoms, 24 k-points) to 13 min (204 atoms, 45 k-points, cell with vacuum) on 16 vCPUs, summing to 54 min.", "r²SCAN+rVV10 relaxation in a fixed cell, 6 runs (cell with vacuum): from 63 s (136 atoms, 9 k-points, 12 steps) to 3.8 min (136 atoms, 6 k-points, 19 steps) on 16 vCPUs, summing to 13 min.", "r²SCAN+rVV10 single point with band energies, 5 runs: from 4 s (68 atoms, 9 k-points, bands at 1 k-point) to 1.8 min (204 atoms, 8 k-points, bands at 17 k-points, cell with vacuum) on 16 vCPUs, summing to 5.0 min.", "HSE06 single point with band energies (68 atoms, 9 k-points, bands at 2 k-points): 22 s on 16 vCPUs (AMD EPYC).", "HSE06 single point, 3 runs (cell with vacuum): from 23 s (68 atoms, 4 k-points) to 69 s (136 atoms, 2 k-points) on 16 vCPUs (AMD EPYC), summing to 2.1 min.", "Together these used 34 vCPU-hours.", "These runs were for 7 cuts of its faces together."]}}